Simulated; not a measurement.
{"formula": "SiSe2", "space_group": "I-42d", "property": "effective masses", "method": {"name": "r²SCAN+rVV10 without spin–orbit coupling or phonons, as the bare bands' conductivity masses, averaged over each edge's carriers at 300 K", "program": "The DFT code and BoltzTraP2 26.3.1", "known_error": "In our tests against HSE06 with spin–orbit coupling, r²SCAN's mean masses were 8% off for the electrons of 12 semiconductors and 13% off for the holes of nine, which were mostly too light."}, "notes": ["A carrier's mass is the harmonic mean over directions.", "The distance to the next band is the least at one k-point, among the states within 0.1 eV of the edge.", "Coordinates of k are in the reciprocal axes of the conventional cell.", "The remaining notes are on the crystal's structure and ground state.", "The gap in r²SCAN+rVV10 is typically 20 to 30% too narrow, by our tests."], "caution": "Some of these results are doubtful; see the notes after them.", "values": {"electron_mass_mₑ": 0.6, "electron_masses_by_direction_mₑ": {"in the ab plane": 0.73, "along c": 0.44}, "electron_density_of_states_mass_mₑ": 1.4, "effective_density_of_conduction_states_at_300_K_per_cm3": 4.2e+19, "conduction_bottom_at": "near k = (0.14, 0, 1)", "distance_to_the_next_conduction_band_eV": 0.0, "hole_mass_mₑ": 1.1, "hole_masses_by_direction_mₑ": {"in the ab plane": 1.0, "along c": 1.2}, "hole_density_of_states_mass_mₑ": 2.9, "effective_density_of_valence_states_at_300_K_per_cm3": 1.2e+20, "valence_top_at": "near k = (0.62, 0, 0)", "distance_to_the_next_valence_band_eV": 0.32}, "structure": {"cell": {"a": 5.784, "c": 9.17}, "sites": [["Si", "4a", 0, 0, 0], ["Se", "8d", 0.2334, 0.25, 0.125]], "relaxed_in": "r²SCAN+rVV10", "starting_structure": "a calculated one from the Alexandria database"}, "ground_state": {"method": "r²SCAN+rVV10", "program": "dft", "energy_above_hull_meV_per_atom": 0, "magnetic_order": "none"}, "notes_on_the_results": {"notes": ["HSE06 puts the valence top at Γ, so the holes' masses may differ from these."]}, "run_times": {"this_property": ["r²SCAN+rVV10 single point with band energies, 2 runs (6 atoms, 75 k-points): 6 s (bands at 2 k-points) and 9 s (bands at 40 k-points) on 4 vCPUs (AMD EPYC).", "r²SCAN+rVV10 single point with band energies, 5 runs (6 atoms, 75 k-points): from 11 s (bands at 170 k-points) to 19 s (bands at 236 k-points) on 16 vCPUs (AMD EPYC), summing to 68 s.", "BoltzTraP2, band interpolation and Boltzmann transport (6 atoms, 5 bands, 658 irreducible k-points): 29 s on 4 vCPUs (AMD EPYC).", "Together these used 21 vCPU-minutes."]}}